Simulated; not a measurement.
{"formula": "Tl2TeO3", "space_group": "P2_1/c", "property": "point defect", "of": {"defect": "O vacancy", "site": ["O", "4e", 0.4078, 0.6956, 0.2976]}, "method": {"name": "r²SCAN+rVV10 supercell at one k-point, searched from several starting structures in PBEsol, corrected for its size, and set against HSE06's band edges", "program": "VASP 6.6.1, with our DFT code for the band edges and the permittivity, and pydefect 0.10.1 for the correction", "known_error": "Seven anion vacancies' levels were 0.6 eV from measured ones on average; formation energies were 0.5 eV off for Schottky and Frenkel pairs, nearly all in halides, and a like calculation of neutral oxygen vacancies was 0.8 eV off."}, "notes": ["The remaining notes are on the crystal's structure and ground state.", "The gap in r²SCAN+rVV10 is typically 20 to 30% too narrow, by our tests."], "caution": "Some of these results are doubtful; see the notes after them.", "structure": {"cell": {"a": 8.877, "b": 4.824, "c": 11.693, "beta": 109.48}, "sites": [["Tl", "4e", 0.0044, 0.2348, 0.3854], ["Tl", "4e", 0.3079, 0.2305, 0.1884], ["Te", "4e", 0.3339, 0.7494, 0.4291], ["O", "4e", 0.1142, 0.7006, 0.3424], ["O", "4e", 0.3312, 0.1384, 0.4265], ["O", "4e", 0.4078, 0.6956, 0.2976]], "relaxed_in": "r²SCAN+rVV10", "starting_structure": "a calculated one from the Materials Cloud three-dimensional crystals database, as copied in the data set Massive Atomic Diversity"}, "values": {"host_band_gap_eV": 3.1, "stable_charges": [2, 0], "further_charges_may_be_stable": true, "transition_levels": [{"charges": "+2/0", "above_valence_band_eV": 1.48, "below_conduction_band_eV": 1.61}], "formation_energy_with_fermi_level_at_valence_band_top_eV": {"+2": -1.97, "+1": -0.14, "0": 1.0}, "formation_energy_with_fermi_level_in_mid_gap_eV": 1.0, "growth_for_these_energies": {"favours_the_defect": "most", "chemical_potentials_from_elements_at_0_K_eV": {"O": -1.7}, "in_equilibrium_with": ["solid Tl₂Te from the Materials Project"]}, "opposite_growth": {"chemical_potentials_from_elements_at_0_K_eV": {"O": -1.23}, "in_equilibrium_with": ["solid Tl₂TeO₄ from our own calculations"], "adds_to_formation_energy_eV": 0.48}, "capture_of_a_carrier": {"charge_before": 1, "captures": "hole", "zero_phonon_line_eV": 1.83, "relaxation_energy_eV": 1.91, "mean_phonon_energy_meV": null, "huang_rhys_factor": null, "classical_barrier_to_nonradiative_capture_eV": null, "emission_peak_if_radiative_eV": null, "emission_width_at_300_K_eV": null}}, "ground_state": {"method": "r²SCAN+rVV10", "program": "our DFT code", "energy_above_hull_meV_per_atom": 0, "magnetic_order": "none"}, "notes_on_the_results": {"notes": ["Charges from +2 to 0 were calculated, in a supercell of 48 atoms whose images lie 9.6 Å apart. There, at one mean-value k-point, away from Γ, VASP relaxed eight defect structures with PBEsol, and then, with r²SCAN+rVV10, the best at each charge that the defect held. A relaxation stops, often at its first step in the second functional, once it is predicted to gain under 4 meV more in the first or 8 meV in the second, and that gain is counted. One that runs out of steps may have up to 50 meV left. The size correction (after Kumagai and Oba) uses a static permittivity of 17 to 20 by axis. Of three sites it is on the one that is lowest at a charge of +2, by 0.00 and 0.65 eV in PBEsol. Its other charges were started only there, and on another site its levels may differ.", "Aligned by the mean electrostatic potential, HSE06's valence-band top lies 0.28 eV below r²SCAN+rVV10's, and its conduction-band bottom 0.22 eV above r²SCAN+rVV10's, whose gap is 2.60 eV with the supercell's settings. These values leave out spin–orbit coupling, which narrows the ground state's gap by 0.10 eV. Unless it is said below, a deep level stays put while those edges move, so its depth changes by that edge's shift.", "The level (+2/0) takes more than one electron at once (negative U), and there the charge +1 lies 0.34 eV higher.", "At a charge of +2, one O atom nearby moves 2.8 Å, into the empty site (so that the vacancy is then on that atom's site), and then has 1 Te at 1.85 Å. At a charge of 0, its nearest Te (at first 1.88 Å away) moves about 0.1 Å inwards.", "At a charge of +1 the defect can capture a hole from the valence-band top, which frees 1.83 eV. The atoms then rearrange, by 16.8 amu^½ Å in mass-weighted distance, and give 1.91 eV to phonons, which is more than that, so it gives off no light. Of that relaxation, 0.31 eV is the correction for the cell's size, mostly for the ions' polarisation beyond it. The motion and its forces are only those within the cell. An atom moves by 1.5 Å or more, so that distance is too long if a like site lies nearer. By the forces that set off that motion, the phonons' mean energy is 12 meV, and so the Huang–Rhys factor is 161. The two states' parabolas cross 0.00 eV up, which is the classical barrier to capture without light. Any error in HSE06's gap passes into these energies. This capture is at the level (+2/+1), 1.83 eV above the valence-band top and 1.27 eV below the conduction-band bottom. That isn't among the levels above, since the state at a charge of +1 misses being stable by 0.34 eV where it comes nearest. In that state, with one unpaired electron and 87% of the atoms' spin on one Te and two O, its nearest Te (at first 1.88 Å away) moves by under 0.05 Å on average. One pair of parabolas doesn't describe so long a move, so the phonons' energy, the Huang–Rhys factor and the barrier can't be trusted. The hole is taken from its band's edge, though by this method it first traps itself in this crystal, by 0.35 eV, which would lower the zero-phonon line by as much. In our tests in GaN, this method's emission peaks were 0.15 to 0.9 eV too low.", "No run was made at a negative charge, since the search stops where PBEsol shows no level of the defect's own for more electrons, so such a state isn't ruled out.", "O₂ is taken as no richer than at 1000 K and 1 bar, and all else is at 0 K. With the Fermi level less than 0.98 eV above the valence-band top its energy is below zero, so it would form until it had pushed the Fermi level back.", "At a charge of +2 the vacancy has moved from the site that is named to a neighbouring one, which may be of another kind. Only the nearest neighbours are listed, so longer bonds may be left out. In such a compound of Tl, HSE06's gap may be too wide as well as too narrow, and the levels' depths err with it. The edges' error also passes into the formation energies of charged states, and of those with a shallow or localised carrier."]}, "run_times": {"this_property": ["Our DFT code, r²SCAN single point (24 atoms, 18 k-points): 15 s on 4 vCPUs (AMD EPYC).", "Our DFT code, r²SCAN single point (24 atoms, 96 k-points): 14 s on 16 vCPUs (AMD EPYC).", "Our DFT code, r²SCAN single point with band energies, 4 runs (24 atoms, 18 k-points): from 8 s (bands at 15 k-points) to 21 s (bands at 74 k-points) on 16 vCPUs (AMD EPYC), summing to 54 s.", "Our DFT code, HSE06 single point with band energies (24 atoms, 18 k-points, bands at 2 k-points): 3.0 min on 16 vCPUs (AMD EPYC).", "Our DFT code, r²SCAN single point with band energies (24 atoms, 50 k-points, bands at 4 k-points): 27 s on 4 vCPUs (Intel Xeon Platinum 8175M).", "Our DFT code, r²SCAN DFPT Γ-point phonons, permittivity and Born charges with their ground state (24 atoms, 36 k-points, further k-points of its own for the field's response): 2.1 min on 16 vCPUs (Intel Xeon 6975P-C).", "pydefect, finite-size charge corrections, 10 runs: 2 to 3 s each on 4 vCPUs, summing to 25 s.", "Its runs, timed or not, include those on the perfect crystal, and any on an element, but not those behind its hull of competing phases."]}}